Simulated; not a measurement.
{"formula": "RbInS2", "space_group": "C2/c", "property": "surface energy and band edges", "of": {"face": "(0 0 1)", "termination": "S, with Rb at 0.79 Å beneath it as cut"}, "method": {"name": "r²SCAN+rVV10 on a slab, with HSE06 for the band edges that are marked so", "program": "our DFT code", "known_error": "In our tests on ten faces, ionisation energies were on average 0.4 eV off in HSE06 and 0.8 in r²SCAN, and up to 1.1 and 1.7 too low (MgO), and seven faces' affinities 0.3 and 0.4 eV off on average, and up to 0.9 and 1.2; the surface energy is untested."}, "notes": ["The cut breaks 13.0 Rb–S (3.31 to 3.33 Å) bonds per nm², for the two new faces together.", "The slab is bare and stoichiometric. A learned potential (PET-OMat) chose its cut and starting positions, from which r²SCAN+rVV10 relaxed it, with its middle held. A reconstruction may have been missed.", "The remaining notes are on the crystal's structure and ground state.", "The gap in r²SCAN+rVV10 is typically 20 to 30% too narrow, by our tests."], "caution": "The crystal's structure or ground state is in some doubt; see the notes after the results.", "structure": {"cell": {"a": 11.079, "b": 11.079, "c": 15.595, "beta": 100.26}, "sites": [["Rb", "8f", 0.035, 0.1876, 0.3874], ["Rb", "8f", 0.2156, 0.4384, 0.1133], ["In", "8f", 0.1017, 0.1882, 0.6594], ["In", "8f", 0.1469, 0.4367, 0.8408], ["S", "4e", 0, 0.428, 0.25], ["S", "4e", 0, 0.9471, 0.25], ["S", "8f", 0.0467, 0.3129, 0.9391], ["S", "8f", 0.2031, 0.0627, 0.5623], ["S", "8f", 0.2404, 0.1878, 0.2495]], "relaxed_in": "r²SCAN+rVV10", "starting_structure": "a measured one from the Crystallography Open Database", "slab": {"atoms": 64, "thickness_A": 30.7, "surface_cell": {"a": 7.83, "b": 7.83, "gamma": 90.0}}}, "values": {"surface_energy_J_per_m2": 0.33, "ionisation_energy_eV": 5.71, "electron_affinity_eV": 3.01, "ionisation_energy_hse06_eV": 6.08, "electron_affinity_hse06_eV": 2.8, "gap_at_face_eV": 2.69, "tensile_surface_stress_averaged_over_directions_N_per_m": 0.2, "outer_atoms_move_out_from_slab_middle_A": {"S": 0.03}}, "ground_state": {"method": "r²SCAN+rVV10", "program": "our DFT code", "energy_above_hull_meV_per_atom": 0, "magnetic_order": "none"}, "notes_on_the_results": {"notes": ["The remaining notes are on the crystal's structure and ground state.", "Only estimates put some other structures of this formula higher, so one may still be lower. They rest partly on a stored DFT result in ABINIT's r²SCAN, shifted by a fit to the scale of our DFT code's r²SCAN+rVV10, and partly on structures that a learned potential relaxed, and DFT didn't."]}, "run_times": {"this_property": ["The learned potential PET-OMat, first guess at the structure, which DFT may not use (32 atoms): 8 s on 4 vCPUs (Intel Xeon).", "The learned potential PET-OMat, screening and relaxations of candidate slabs, 4 runs: from 3.4 min (at most 128 atoms, 1 face) to 15 min (at most 128 atoms, 14 faces) on 16 vCPUs (AMD EPYC), summing to 26 min.", "Our DFT code, r²SCAN+rVV10 relaxation in a fixed cell, 8 runs (cell with vacuum): from 52 s (32 atoms, 9 k-points, 6 steps) to 2.2 min (96 atoms, 6 k-points, 6 steps) on 16 vCPUs (Intel Xeon), summing to 12 min.", "Our DFT code, r²SCAN+rVV10 single point, 15 runs: from 11 s (32 atoms, 18 k-points) to 1.9 min (96 atoms, 6 k-points, cell with vacuum) on 16 vCPUs (Intel Xeon), summing to 11 min.", "Our DFT code, r²SCAN+rVV10 single point with band energies, 6 runs: from 11 s (32 atoms, 12 k-points, bands at 1 k-point) to 4.2 min (96 atoms, 6 k-points, bands at 17 k-points, cell with vacuum) on 16 vCPUs (Intel Xeon), summing to 13 min.", "Our DFT code, HSE06 single point with band energies (32 atoms, 9 k-points, bands at 1 k-point): 25 s on 32 vCPUs (Intel Xeon).", "Our DFT code, HSE06 single point, 4 runs (cell with vacuum): from 63 s (32 atoms, 4 k-points) to 3.8 min (64 atoms, 2 k-points) on 16 vCPUs (Intel Xeon), summing to 9.2 min.", "Together these used 19 vCPU-hours.", "These runs were for 4 cuts of its faces together."]}}